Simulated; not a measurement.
{"series": "Knocking atoms off Si(111), with one OH on each top Si atom, along the normal", "what_changes": "the kicked atoms", "about": "These values are gathered from the members' own records, and the series may have further members that aren't given here. A pair of members is compared in the methods that have both. The methods disagree on it if two put it in opposite orders, each by more than any stated margin, and it's otherwise too close to tell if one is within that margin. Signs are counted likewise. A percentage is null where the mean size is within the margin. Agreement between methods doesn't show that they're right.", "quantities": [{"quantity": "the least kick that takes it off, in eV", "methods_and_checks": ["Molecular dynamics in r²SCAN in VASP, on few k-points, with each threshold found to within 3%. Where surfaces are compared, each has one site, chosen for its few bonds to the host, and beside a foreign atom if any is. It needn't be the easiest site. A group's atoms all get the same velocity, and the threshold for a recoil of just one of them could be quite different. A sample was searched again in other functionals. Three thresholds in r²SCAN were checked against electron-beam damage. A threshold's largest part is the energy to free an atom, which was checked by 24 elements' cohesive energies, without zero-point or spin–orbit terms. In r²SCAN those are a mean of 0.36 eV (6%) off, and the differences between elements 0.51 eV (25%), of which 94% have the right sign. The three thresholds meet the marks that were set beforehand, but those differences miss theirs, of 20%, so a comparison between elemental solids is rough."], "members": [{"member": "H from atom 64, with 1 bond to O", "r²SCAN": 5.25}, {"member": "Si from atom 36, with 4 bonds to Si", "r²SCAN": 13.3}, {"member": "Si(OH) from atom 45, with 3 bonds to Si", "note": "Its own record lists doubts.", "r²SCAN": 7.53}]}, {"quantity": "the frozen removal energy, in eV", "methods_and_checks": ["In VASP, on few k-points. The energy to take the kicked atoms far away with every atom frozen, theirs and the slab's, as single points on the r²SCAN structure. The slab and the free atoms are each neutral, and each the lowest that a few starting spins led to. The other methods start from r²SCAN's electronic states, and only rVV10 has long-range dispersion. Nothing relaxes, so it's more than a desorption energy. It can't be measured."], "members": [{"member": "H from atom 64, with 1 bond to O", "r²SCAN": 4.52, "r²SCAN+rVV10": 4.54, "PBEsol": 4.4, "RPBE": 4.12, "HSE06": 4.83}, {"member": "Si from atom 36, with 4 bonds to Si", "r²SCAN": 9.0, "r²SCAN+rVV10": 9.16, "PBEsol": 8.94, "RPBE": 8.09, "HSE06": 9.24}, {"member": "Si(OH) from atom 45, with 3 bonds to Si", "note": "Its own record lists doubts.", "r²SCAN": 6.11, "r²SCAN+rVV10": 6.33, "PBEsol": 5.91, "RPBE": 5.17, "HSE06": 6.24}], "agreement": {"margin": 0.1, "all methods": {"on_each_member's_sign": {"agree": 3, "disagree": 0}, "on_each_pair's_order": {"agree": 3, "disagree": 0}}, "r²SCAN+rVV10 against r²SCAN": {"on_each_member's_sign": {"agree": 3, "disagree": 0}, "on_each_pair's_order": {"agree": 3, "disagree": 0}, "mean_difference": 0.133, "mean_absolute_difference_as_percent_of_the_mean_size": 2.0, "mean_absolute_difference_in_changes_between_members_as_percent_of_their_mean_size": 4.5}, "PBEsol against r²SCAN": {"on_each_member's_sign": {"agree": 3, "disagree": 0}, "on_each_pair's_order": {"agree": 3, "disagree": 0}, "mean_difference": -0.127, "mean_absolute_difference_as_percent_of_the_mean_size": 1.9, "mean_absolute_difference_in_changes_between_members_as_percent_of_their_mean_size": 3.1}, "RPBE against r²SCAN": {"on_each_member's_sign": {"agree": 3, "disagree": 0}, "on_each_pair's_order": {"agree": 3, "disagree": 0}, "mean_difference": -0.75, "mean_absolute_difference_as_percent_of_the_mean_size": 11.5, "mean_absolute_difference_in_changes_between_members_as_percent_of_their_mean_size": 12.1}, "HSE06 against r²SCAN": {"on_each_member's_sign": {"agree": 3, "disagree": 0}, "on_each_pair's_order": {"agree": 3, "disagree": 0}, "mean_difference": 0.227, "mean_absolute_difference_as_percent_of_the_mean_size": 3.5, "mean_absolute_difference_in_changes_between_members_as_percent_of_their_mean_size": 4.0}}}]}